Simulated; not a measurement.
{"formula": "Mg3ReN4", "space_group": "Pmn2_1", "property": "effective masses", "method": {"name": "r²SCAN without spin–orbit coupling or phonons, as the bare bands' conductivity masses, averaged over each edge's carriers at 300 K", "program": "The DFT code and BoltzTraP2 26.3.1", "known_error": "Our tests don't cover masses that fail their checks, or that are from a gap under 0.1 eV."}, "notes": ["Carrier masses, by BoltzTraP2 on the DFT code's bands in r²SCAN without spin–orbit coupling, whose gap is 0.07 eV. They are averaged over the carriers in all of a band edge's valleys at 300 K, with one relaxation time. Below, k is in the reciprocal axes of the conventional cell. The figures in these notes are only a guide, and aren't given as values.", "The remaining notes are on the crystal's structure and ground state.", "The magnetic orders were compared without spin–orbit coupling, which is strong on Re, and can change which is lowest.", "r²SCAN can choose the wrong magnetic order, or give one to a crystal that really has none."], "caution": "Some of these results are doubtful; see the notes after them.", "values": {"electron_mass_mₑ": null, "hole_mass_mₑ": null}, "structure": {"cell": {"a": 6.751, "b": 5.786, "c": 5.269}, "sites": [["Mg", "2a", 0, 0.1558, 0], ["Mg", "4b", 0.2475, 0.3343, 0.4983], ["Re", "2a", 0, 0.8303, 0.4915], ["N", "2a", 0, 0.1379, 0.5989], ["N", "2a", 0, 0.8176, 0.1393], ["N", "4b", 0.2313, 0.6835, 0.5984]], "relaxed_in": "r²SCAN", "starting_structure": "a calculated one from the Open Quantum Materials Database"}, "ground_state": {"method": "r²SCAN", "program": "dft", "energy_above_hull_meV_per_atom": 16, "magnetic_order": "ferromagnetic"}, "notes_on_the_results": {"notes": ["Electrons, whose edge lies at a point near k = (0.5, 0.19, 0.5): 3.31 mₑ along c, 7.13 along a and 11.8 along b, with a harmonic mean of 5.70. Their density-of-states mass, that of one band with both spins which would hold as many carriers as all their valleys do, is 9.15 mₑ. At the edge's own wavevector, the next band of its spin lies 0.01 eV higher. Among the states within 0.1 eV of the edge, that vertical distance falls to zero. The other spin's edge lies about 0.25 eV higher.", "Holes, whose edge lies at a point near k = (0.5, 0.19, 0.09): 1.78 mₑ along c, 3.55 along b and 11.2 along a, with a harmonic mean of 3.22. Their density-of-states mass, that of one band with both spins which would hold as many carriers as all their valleys do, is 4.30 mₑ. At the edge's own wavevector, the next band of its spin lies 0.15 eV lower. Among the states within 0.1 eV of the edge, that vertical distance falls to zero. The other spin's edge lies about 3.18 eV lower.", "With a gap under 0.1 eV the masses are unsure, since a slight error in the levels could close it, or change a light mass greatly.", "The remaining notes are on the crystal's structure and ground state.", "Calculated moments can open a gap as narrow as this crystal's in one that is really a metal, as r²SCAN's do in TaSe₂, though a real gap may also be wider."]}, "run_times": {"this_property": ["r²SCAN single point with band energies, 7 runs (16 atoms, 480 k-points, spin-polarised): from 23 s (bands at 2 k-points) to 62 s (bands at 320 k-points) on 16 vCPUs, summing to 4.2 min.", "BoltzTraP2, band interpolation and Boltzmann transport (16 atoms, 6 bands, 567 irreducible k-points): 22 s on 4 vCPUs (Intel Xeon).", "Together these used 69 vCPU-minutes."]}}